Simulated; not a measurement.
{"formula": "AgIO3", "space_group": "Pbca", "property": "the gap in a hybrid whose share of exact exchange follows the crystal's screening", "method": {"name": "a dielectric-dependent hybrid, starting from the crystal as relaxed in r²SCAN+rVV10", "program": "dft", "run_in": "DD-r²SCANH with spin–orbit coupling", "in_general": "DD-r²SCANH is r²SCAN with a share 1/ε∞ of exact exchange at every range. Elements beyond Ni bring spin–orbit coupling, except beside some lanthanides. Zero-point motion, narrowing wide gaps by up to 1 eV, is omitted. Allowing for both, over 39 solids (Riemelmoser et al., 2026, Nat. Commun. 17, 8323) its mean error was 0.1 eV for gaps under 4.5 eV and 0.4 above. HSE06 rivals it only below 2 eV. The DFT code gives the permittivity and the levels, and our own scripts find the band edges among them.", "caveats": ["This hybrid has no fitted number, but its authors chose r²SCAN as its base by agreement with measured band gaps, and this crystal may have been among those compared."]}, "structure": {"cell": {"a": 5.367, "b": 7.411, "c": 15.127}, "sites": [["Ag", "8c", 0.2399, 0.1543, 0.2109], ["I", "8c", 0.2243, 0.5969, 0.9189], ["O", "8c", 0.0133, 0.7099, 0.4137], ["O", "8c", 0.0164, 0.5778, 0.0878], ["O", "8c", 0.1719, 0.0968, 0.8037]], "relaxed_in": "r²SCAN+rVV10", "starting_structure": "a calculated one from the Materials Project"}, "values": {"band_gap_by_DD-r²SCANH_in_eV": 4.55, "excess_of_the_least_direct_gap_over_the_band_gap_by_DD-r²SCANH_in_eV": 0.07, "electronic_permittivity_by_r²SCAN": 4.53}, "notes_on_the_results": {"notes": ["The DFT code calculated the crystal as relaxed in r²SCAN+rVV10, with no atom moved, in the dielectric-dependent hybrid DD-r²SCANH, which here is r²SCAN with 22.1% exact exchange at every range.", "That share is the inverse of the electronic permittivity, which by perturbation theory in r²SCAN is 4.53, the mean of the principal values 4.16, 4.49 and 4.93.", "Band gap in DD-r²SCANH, with spin–orbit coupling: 4.55 eV, indirect, from a point near k = (0, 0.29, 0) to Γ. At their nearest, the two edges' k-points lie 0.25 Å⁻¹ apart. The least direct gap is 4.62 eV, at Γ. Without the coupling the band gap is 4.60 eV. The change that the coupling makes was found on a coarser k-mesh. Here k is in the reciprocal axes of the conventional cell."]}, "run_times": {"this_calculation": ["r²SCAN DFPT permittivity and Born charges with their ground state (40 atoms, 24 k-points, further k-points of its own for the field's response): 97 s on 16 vCPUs (Intel Xeon).", "r²SCAN-based global hybrid single point with band energies (40 atoms, 18 k-points, bands at 7 k-points): 4.3 min on 32 vCPUs (AMD EPYC).", "r²SCAN-based global hybrid single point with band energies (40 atoms, 8 k-points, bands at 5 k-points): 6.1 min on 16 vCPUs (Intel Xeon).", "r²SCAN+SOC single point with band energies (40 atoms, 12 k-points, with a search for the band edges over many further k-points): 76 s on 16 vCPUs (Intel Xeon).", "r²SCAN-based global hybrid+SOC single point with band energies (40 atoms, 8 k-points, bands at 2 k-points): 13 min on 32 vCPUs (AMD EPYC).", "Together these used 11 vCPU-hours."]}}